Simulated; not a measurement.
{"formula": "VO2", "space_group": "Pca2_1", "property": "refractive index and optical absorption", "method": {"name": "r²SCAN+U by independent particles, moved to HSE06's gap, without excitons, local fields, phonons or spin–orbit coupling", "program": "dft", "known_error": "We have no test on magnets, and in our tests on 54 other crystals with direct gaps over 1.2 eV, it missed the refractive index measured below the gap by 3% on average."}, "notes": ["HSE06 can hold up moments and open a false gap in a compound that is really a metal, as many with one d electron or a mixed valence are.", "The onsets share the error of HSE06's gap. In our tests on seven magnetic oxides of Ti or V, HSE06's gap was 0.9 to 2.2 eV wider than the measured one.", "Coordinates of k are in the reciprocal axes of the conventional cell.", "The remaining notes are on the crystal's structure and ground state.", "r²SCAN+U can choose the wrong magnetic order, or give one to a crystal that really has none.", "A U can give moments to a compound with one d electron that really has none, as it does the metal SrVO₃, and VO₂, whose ions really pair.", "With a U, an order of the d orbitals can distort a crystal far more than it really does."], "caution": "Some of these results are doubtful; see the notes after them.", "structure": {"cell": {"a": 5.36, "b": 4.473, "c": 4.896}, "sites": [["V", "4a", 0.0823, 0.249, 0], ["O", "4a", 0.1143, 0.479, 0.3475], ["O", "4a", 0.1305, 0.0269, 0.6713]], "relaxed_in": "r²SCAN+U (U = 1 eV on V)", "starting_structure": "a calculated one from the Open Quantum Materials Database"}, "values": {"refractive_index_at_long_wavelengths": 2.85, "electronic_permittivity": 8.14, "refractive_index_at_589_nm": 3.48, "refractive_index_at_589_nm_by_polarisation": {"along a": 3.13, "along b": 3.84, "along c": 3.45}, "birefringence_at_long_wavelengths": 0.412, "birefringence_at_589_nm": 0.709, "abbe_number": null, "onset_of_direct_absorption_at_1_per_μm_eV": 2.18, "onset_above_band_gap_eV": 0.12, "onset_of_direct_absorption_at_10_per_μm_eV": 2.35, "direct_absorption_at_589_nm_per_μm": 0, "efficiency_of_an_ideal_solar_cell_0.5_μm_thick_by_direct_absorption_percent": 17.9}, "measured": ["Measured on VO2 (P21/c): electronic permittivity 9.7.", "Measured on VO2 (P21/c): refractive index 2.51 (at 630 nm).", "Measured on VO2 (P21/c): refractive index 2.76 (at 3400 nm).", "Measured on VO2 (P21/c): refractive index 2.59."], "ground_state": {"method": "r²SCAN+U", "program": "dft", "energy_above_hull_meV_per_atom": 0, "magnetic_order": "ferromagnetic"}, "notes_on_the_results": {"notes": ["Every transition is moved up by 1.44 eV, which makes the least direct gap 2.14 eV, as in HSE06. The band gap in HSE06 is 2.06 eV, and without phonons nothing is absorbed between the two.", "The transition across r²SCAN+U's least direct gap, at a point near k = (0, 0.24, 0), is weak: its Kane energy 2|p|²/m is 0.04 eV, as a mean over polarisations (0.11 along a, 0.00 along b and 0.00 along c). The first transition at that point whose mean Kane energy is 1 eV or more lies 3.02 eV higher.", "The polarisations' onsets lie close together: their spread, from where one reaches 1 per μm to where all do, is 0.07 eV.", "Up to 9 eV, the mean ε₂, smoothed, has peaks of 12 at 2.9 eV and 8.6 at 5.6 eV.", "The mean index rises by 0.5651 from 656 to 486 nm, for an Abbe number of 4.4, which doesn't count, since the crystal absorbs at or near those wavelengths.", "Sunlight (AM1.5G) offers 13.2 mA/cm² above the band gap of 2.06 eV, of which a film 500 nm thick on a mirror, with no reflection at its front, absorbs 11.1 by direct transitions. With only the radiative loss of a perfect absorber with that gap, a film's efficiency would be 17.9%. That is as uncertain as the absorption near the edge.", "The shift exceeds the gap that it corrects, so the strength of the absorption near the edge is uncertain. Where that absorption is strong, the index is uncertain too, even at long wavelengths. In a magnet one shift for all transitions is crude, and those within an ion's own shell, which colour many such crystals, are missing.", "The remaining notes are on the crystal's structure and ground state.", "The crystal's relaxation began in space group Pbcn with 12 atoms in the primitive cell, and didn't keep that symmetry."]}, "run_times": {"this_property": ["HSE06 single point with band energies (12 atoms, 64 k-points, bands at 4 k-points, spin-polarised): 36 s on 16 vCPUs (AMD EPYC).", "r²SCAN+U single point with independent-particle optics, 2 runs (12 atoms, 300 k-points, spin-polarised): 98 s (1 k-point for the optics, 36 empty bands) and 13 min (50 empty bands) on 4 vCPUs (AMD EPYC).", "Together these used 66 vCPU-minutes."]}}